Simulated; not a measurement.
{"formula": "Ag3In(PO4)2", "space_group": "C2/m", "property": "effective masses", "method": {"name": "r²SCAN without spin–orbit coupling or phonons, as the bare bands' conductivity masses, averaged over each edge's carriers at 300 K", "program": "The DFT code and BoltzTraP2 26.3.1"}, "notes": ["A carrier's mass is the harmonic mean over directions.", "The distance to the next band is the least at one k-point, among the states within 0.1 eV of the edge.", "Spin–orbit coupling on its heavy atoms can change the masses markedly.", "Coordinates of k are in the reciprocal axes of the conventional cell.", "The remaining notes are on the crystal's structure and ground state.", "r²SCAN puts Cu's and Ag's filled d levels too high, so such a compound's gap is typically 0.8 to 1.5 eV too narrow, and can close."], "caution": "Some of these results are doubtful; see the notes after them.", "structure": {"cell": {"a": 8.73, "b": 5.52, "c": 7.36, "beta": 94.53}, "sites": [["Ag", "2a", 0, 0, 0], ["Ag", "4i", 0.3378, 0, 0.8298], ["In", "2c", 0, 0, 0.5], ["P", "4i", 0.3386, 0, 0.2926], ["O", "4i", 0.2384, 0, 0.4528], ["O", "4i", 0.2415, 0, 0.109], ["O", "8j", 0.0544, 0.274, 0.7032]], "relaxed_in": "r²SCAN", "starting_structure": "a calculated one from the Materials Project"}, "values": {"electron_mass_mₑ": 0.45, "electron_masses_by_direction_mₑ": {"normal to the bc plane": 0.4, "along c": 0.43, "along b": 0.52}, "electron_density_of_states_mass_mₑ": 0.44, "effective_density_of_conduction_states_at_300_K_per_cm3": 7.4e+18, "conduction_bottom_at": "Γ", "distance_to_the_next_conduction_band_eV": 2.55, "hole_mass_mₑ": 3.9, "hole_masses_by_direction_mₑ": {"at 38° from the normal to the ab plane": 2.3, "at 38° from a": 5.5, "along b": 6.7}, "hole_density_of_states_mass_mₑ": 6.1, "effective_density_of_valence_states_at_300_K_per_cm3": 3.8e+20, "valence_top_at": "near k = (0, 0.59, 0.5)", "distance_to_the_next_valence_band_eV": 0.47}, "ground_state": {"method": "r²SCAN", "program": "dft", "energy_above_hull_meV_per_atom": 5, "magnetic_order": "none"}, "notes_on_the_results": {"notes": ["The gap of these bands, 1.77 eV, is well under HSE06's with spin–orbit coupling, 2.96, so their edges may be other states than the real ones, or have other shapes."], "on_the_method": {"known_error": "We have no test on bands as narrow as its holes', whose masses depend strongly on the functional, and whose real carriers often hop as small polarons."}}, "run_times": {"this_property": ["r²SCAN single point with band energies, 5 runs (14 atoms, 48 k-points): from 9 s (bands at 88 k-points) to 23 s (bands at 320 k-points) on 16 vCPUs, summing to 85 s.", "r²SCAN single point with band energies (14 atoms, 48 k-points, bands at 1 k-point): 8 s on 4 vCPUs (Intel Xeon).", "BoltzTraP2, band interpolation and Boltzmann transport (14 atoms, 2 bands, 601 irreducible k-points): 7 s on 4 vCPUs (AMD EPYC).", "Together these used 24 vCPU-minutes."]}}